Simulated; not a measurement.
{"reaction": "SiMeCl3 + HF → SiFCl3 + CH4", "what": "Exchange of Me in trichloro(methyl)silane with HF, in the gas", "ligands": {"Me": "methyl"}, "about": "Each species is calculated as one uncharged molecule in vacuum, in its lowest form found, whatever its form in a real solid, liquid or vapour. Molecules are chosen to fill series, and some have never been made.", "series": ["Exchange of X in SiCl3X with HF, in the gas", "Exchange of Me in SiMeZ3 with HF, in the gas", "Exchange of Me in SiMeCl3 with a co-reactant, in the gas"], "method": {"program": "The DFT code, in Gaussian basis sets, with all electrons and scalar relativity (X2C).", "structures": "Shapes, conformers and spins were searched with the learned potential OrbMol-v2. The lowest few of each spin were then relaxed in PBE0-D3(BJ), which also gave the harmonic vibrations. That used x2c-TZVPPall on C and H, and the energies' basis on other atoms.", "energies": "Single points on those structures, each with a search for lower electronic states, in x2c-TZVPPall (quadruple zeta from K on) with added diffuse functions, and with no counterpoise correction. Open shells are unrestricted, and so is a singlet where that lowers it. Each species has the spin that is lowest in ωB97M-V, which is the main method. ωB97M(2) is a double hybrid.", "CCSD(T)": "On restricted Hartree–Fock orbitals, in x2c-TZVPPall, plus MP2's change on going to x2c-QZVPPall with added diffuse functions. Hf to Hg instead have cc-pwCVTZ-PP and cc-pwCVQZ-PP, with core potentials. The valence is correlated, with any shells just under it, and the rest is frozen. It isn't extrapolated to a complete basis.", "thermal_terms": "An ideal gas at 1 bar, of rigid rotors with PBE0-D3(BJ)'s unscaled harmonic vibrations. The entropy of modes under about 100 cm⁻¹ is damped by Grimme's formula. Only one conformer counts, so entropies and free energies of floppy molecules are rough. All the methods share these terms, and the spin–orbit shift.", "charges_and_bond_orders": "Intrinsic charges and spin populations come from the DFT code's own form of intrinsic atomic orbitals, and bond orders are Wiberg–Mayer indices in similar orbitals.", "spin_orbit_coupling": "Only degenerate radicals' first-order lowering is counted, from their PBE0 orbitals, or for a free atom from the DFT code's built-in PBE atom."}, "check_against_measurements": "On 30 measured exchange enthalpies (nearly all the mean, per ligand, of replacing all of a centre's halides, methyls or hydrides with HF or water), ωB97M-V is off by a mean of 5 kJ/mol (11%), and passes the marks that were set beforehand. Its changes between like molecules are 19% off, and 58 of the 58 clear ones have the right sign. The other methods' mean errors are PBE0-D3(BJ) 15% on 32, r²SCAN-D4 10% on 32, ωB97M(2) 9.7%, CCSD(T) 7.6%. Cases that the two ωB97M functionals were probably fitted to don't count for those.", "check_of_the_search": "Of 139 random reactions that were searched again, with 2.5 times the effort and other random starts, 0 of 263 species and 2 of 32 saddles came out over 4 kJ/mol lower. The largest fall in a barrier was 41 kJ/mol (13%). The reaction enthalpies moved by a mean of 0.1 kJ/mol (0.04%). That leaves out 1 whose repeat hadn't ended.", "products_less_reactants": {"enthalpy_at_298_K_kJ_per_mol": {"ωB97M-V": -119.9, "PBE0-D3(BJ)": -110.2, "r²SCAN-D4": -126.1, "ωB97M(2)": -120.2, "CCSD(T)": -122.6}, "agreement": "The 5 values agree on its sign. They span 16 kJ/mol, or 13% of ωB97M-V's.", "its_parts_kJ_per_mol": {"ωB97M-V electronic energy": -121.9, "spin–orbit shift": 0.0, "PBE0-D3(BJ) zero-point energy": 3.6, "heating to 298 K": -1.5}, "PBE0-D3(BJ)_entropy_at_298_K_J_per_mol_K": -5, "ωB97M-V_Gibbs_energy_at_1_bar_kJ_per_mol": {"298 K": -118, "500 K": -117, "700 K": -114}, "D3(BJ)_dispersion's_part_of_PBE0's_value_kJ_per_mol": 5.8}, "barrier": {"path": "One step, in the reactant's spin, in which one molecule of the co-reactant binds to the centre, and passes a hydrogen to the leaving ligand's donor atom. No other mechanism was searched, and one may be faster. Any complex of the two reactants isn't calculated here. Where a Lewis acid meets a base such as NH3 or H2O, the barrier from their complex can be higher by 100 kJ/mol or more.", "search": "It's the lowest found in 16 tries with the learned potential OrbMol-v2, refined in PBE0-D3(BJ). It was followed downhill to both sides in PBE0-D3(BJ) too.", "check_against_measurements": "This kind of step is unchecked, as the check had no such case. A check on 9 measured activation energies (of β-hydride elimination from alkyls of B, Al and Ga, and of the decay of SiH4, Si2H6 and GeH4) missed its marks, as only 5 gave a saddle in PBE0. With ωB97M-V added for such saddles, 9 of the same cases give one, and ωB97M-V is off by a mean of 10 kJ/mol (6.3%), and most on Si2H6, whose saddle lies under its products. Its changes between like molecules are 83% off, and too few are clear for a verdict.", "from_the_separate_reactants_to_the_saddle_without_tunnelling": {"enthalpy_at_298_K_kJ_per_mol": {"ωB97M-V": 165.6, "PBE0-D3(BJ)": 160.3, "r²SCAN-D4": 149.5, "ωB97M(2)": 175.0, "CCSD(T)": 179.9}, "agreement": "The 5 values agree on its sign. They span 30 kJ/mol, or 18% of ωB97M-V's.", "its_parts_kJ_per_mol": {"ωB97M-V electronic energy": 173.6, "spin–orbit shift": 0.0, "PBE0-D3(BJ) zero-point energy": -2.1, "heating to 298 K": -5.9}, "PBE0-D3(BJ)_entropy_at_298_K_J_per_mol_K": -147, "ωB97M-V_Gibbs_energy_at_1_bar_kJ_per_mol": {"298 K": 209, "500 K": 240, "700 K": 271}, "D3(BJ)_dispersion's_part_of_PBE0's_value_kJ_per_mol": -6.0}, "saddle_in_PBE0-D3(BJ)": {"imaginary_wavenumber_cm⁻¹": 927, "breaking": [{"bond": "F–H", "length_Å": 1.221, "order": 0.29}, {"bond": "Si–C", "length_Å": 2.078, "order": 0.48}], "forming": [{"bond": "C–H", "length_Å": 1.303, "order": 0.42}, {"bond": "Si–F", "length_Å": 1.864, "order": 0.33}], "moving_hydrogen's_intrinsic_charge_e": 0.38, "centre's_intrinsic_charge_e": 1.28, "atoms_Å": "Si 0.000 0.000 0.000; C 0.417 -1.538 -1.333; H 0.263 -2.388 -0.674; H -0.011 -1.826 -2.312; H 1.470 -1.339 -1.509; Cl 0.798 1.846 -0.348; Cl 1.513 -0.746 1.251; Cl -1.570 -0.212 1.288; F -1.219 0.308 -1.376; H -0.519 -0.668 -1.592"}}, "rates": {"method": "Transition-state theory for this one path, with no tunnelling or recrossing, for a free precursor molecule in 100 Pa of the co-reactant. It's capped where the step or its reverse would outrun the collisions of hard spheres 5 Å across. Where the two bind by over about 90 kJ/mol, most of the precursor can be held as their complex, and reacts more slowly than this. It's the forward rate alone, in the high-pressure limit, so a small molecule at a reactor's pressure can be far slower, and a surface far faster. The rates aren't checked against measurements, and an error of 10 kJ/mol changes one 8-fold at 300 °C. The methods share their entropies, whose error can be tenfold too, and isn't in the spread.", "200 °C": {"log10_of_the_rate_per_s": {"ωB97M-V": -16.0, "PBE0-D3(BJ)": -15.5, "r²SCAN-D4": -14.3, "ωB97M(2)": -17.1, "CCSD(T)": -17.6}, "spread_across_methods_in_powers_of_ten": 3.4, "in_ωB97M-V": {"set_by": "the saddle", "ΔH_kJ_per_mol": 165, "log10_of_the_prefactor_of_exp(−ΔH/RT)_per_s": 2.2}}, "300 °C": {"log10_of_the_rate_per_s": {"ωB97M-V": -12.8, "PBE0-D3(BJ)": -12.3, "r²SCAN-D4": -11.3, "ωB97M(2)": -13.7, "CCSD(T)": -14.1}, "spread_across_methods_in_powers_of_ten": 2.8, "in_ωB97M-V": {"set_by": "the saddle", "ΔH_kJ_per_mol": 165, "log10_of_the_prefactor_of_exp(−ΔH/RT)_per_s": 2.2}}, "400 °C": {"log10_of_the_rate_per_s": {"ωB97M-V": -10.5, "PBE0-D3(BJ)": -10.1, "r²SCAN-D4": -9.3, "ωB97M(2)": -11.3, "CCSD(T)": -11.6}, "spread_across_methods_in_powers_of_ten": 2.4, "in_ωB97M-V": {"set_by": "the saddle", "ΔH_kJ_per_mol": 165, "log10_of_the_prefactor_of_exp(−ΔH/RT)_per_s": 2.3}}}, "species": [{"species": "SiMeCl3", "name": "trichloro(methyl)silane", "formula": "CH3Cl3Si", "spin": "singlet", "starts_relaxed": {"by the learned potential": 16, "by DFT, until clearly higher": 3}, "in_PBE0-D3(BJ)": {"bonds_to_the_centre": [{"ligand": "Me", "count": 1, "distances_Å": {"Si–C": 1.84}, "bond_order": 0.88, "relaxed_force_constant_N_per_m": 314, "ligand's_intrinsic_charge_e": -0.24}, {"ligand": "Cl", "count": 3, "distances_Å": {"Si–Cl": 2.04}, "bond_order": 0.89, "relaxed_force_constant_N_per_m": 287, "ligand's_intrinsic_charge_e": -0.31}], "angles_degrees": {"C–Si–Cl": [111], "Cl–Si–Cl": [108]}, "centre's_charge_e": {"intrinsic": 1.17, "Bader": 2.91}, "dipole_moment_D": 1.97, "highest_filled_level_eV": -9.18, "orbital_gap_eV": 8.76, "zero_point_energy_kJ_per_mol": 111.7, "entropy_at_298_K_J_per_mol_K": 350, "strongest_harmonic_infrared_bands_[cm⁻¹,km/mol]": [[449, 18], [580, 272], [764, 64], [813, 152], [1283, 27]], "atoms_Å": "Si 0.000 0.000 0.000; C 0.174 -1.254 -1.335; H 0.106 -2.258 -0.913; H -0.620 -1.124 -2.072; H 1.140 -1.140 -1.828; Cl 0.123 1.887 -0.764; Cl 1.474 -0.222 1.393; Cl -1.800 -0.192 0.939"}}, {"species": "HF", "name": "hydrogen fluoride", "formula": "HF", "smiles": "F", "spin": "singlet"}, {"species": "SiFCl3", "name": "trichlorofluorosilane", "formula": "Cl3FSi", "spin": "singlet", "starts_relaxed": {"by the learned potential": 16, "by DFT, until clearly higher": 3}, "in_PBE0-D3(BJ)": {"bonds_to_the_centre": [{"ligand": "F", "count": 1, "distances_Å": {"Si–F": 1.575}, "bond_order": 0.66, "relaxed_force_constant_N_per_m": 575, "ligand's_intrinsic_charge_e": -0.54}, {"ligand": "Cl", "count": 3, "distances_Å": {"Si–Cl": 2.014}, "bond_order": 0.93, "relaxed_force_constant_N_per_m": 320, "ligand's_intrinsic_charge_e": -0.28}], "angles_degrees": {"Cl–Si–Cl": [111], "Cl–Si–F": [108]}, "centre's_charge_e": {"intrinsic": 1.4, "Bader": 3.07}, "dipole_moment_D": 0.56, "highest_filled_level_eV": -9.64, "orbital_gap_eV": 8.96, "zero_point_energy_kJ_per_mol": 22.6, "entropy_at_298_K_J_per_mol_K": 332, "strongest_harmonic_infrared_bands_[cm⁻¹,km/mol]": [[231, 4], [274, 29], [462, 5], [638, 441], [936, 136]], "atoms_Å": "Si 0.000 0.000 0.000; F 1.144 -0.869 -0.645; Cl 0.651 1.901 0.144; Cl -0.413 -0.747 1.825; Cl -1.621 -0.102 -1.192"}}, {"species": "CH4", "name": "methane", "formula": "CH4", "smiles": "C", "spin": "singlet"}], "run_times": ["search over shapes, conformers and spins, with the learned potential OrbMol-v2, 4 runs (2 to 8 atoms): 10 to 20 s each on 4 vCPUs (AMD EPYC).", "PBE0-D3(BJ) relaxations and vibrations, in the DFT code, 4 runs (2 to 8 atoms): 4 to 171 s each on 4 vCPUs (AMD EPYC).", "single points in four functionals, with PBE0's charges and bond orders, in the DFT code, 5 runs (2 to 10 atoms): 9 to 95 s each on 4 vCPUs (AMD EPYC).", "CCSD(T) in a triple-zeta basis, and MP2 in a quadruple-zeta one, in the DFT code, 2 runs (5 to 8 atoms): 12 to 34 s each on 8 vCPUs (AMD EPYC).", "CCSD(T) in a triple-zeta basis, and MP2 in a quadruple-zeta one, in the DFT code, 2 runs (2 to 5 atoms): 3 to 5 s each on 4 vCPUs (AMD EPYC).", "search for the saddle point, with the learned potential OrbMol-v2 (10 atoms): 115 s on 4 vCPUs (AMD EPYC).", "PBE0-D3(BJ) saddle search and vibrations, in the DFT code (10 atoms): 280 s on 4 vCPUs (AMD EPYC).", "CCSD(T) in a triple-zeta basis, and MP2 in a quadruple-zeta one, in the DFT code (10 atoms): 40 s on 16 vCPUs (AMD EPYC)."]}